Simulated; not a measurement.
{"formula": "Mn5Fe3", "space_group": "Cmmm", "property": "magnetocrystalline anisotropy and orbital moments", "method": {"name": "r²SCAN with spin–orbit coupling, in the projected form, by second variation, summed by tetrahedra, without the spins' canting", "program": "dft", "known_error": "On 20 ferromagnetic metals in our tests, given their measured structures and orders, it had the measured easy direction for 16 and the anisotropy constant within a factor of two for 10, but another order can reverse its sign. r²SCAN has no unique form for spins that can tilt. On 60 random magnets with small cells, in the DFT code but with smearing, older PAW data and coarser k-meshes, the spin–orbit part in its multicollinear form, which we trust less, differed from the projected form's by a median of 21%, and had the other sign for 6."}, "notes": ["The anisotropy field is 2K/M, the magnetic hardness is √(K/μ₀M²), and the bound on the energy product is for a coercivity as large as that field.", "The anisotropy is for 0 K, and includes the dipolar energy. We haven't tested the orbital moments against measurements.", "The remaining notes are on the crystal's structure and ground state.", "r²SCAN puts the magnetic metals Cr, Fe and Co too low in energy beside many of their compounds, so one that has been made can seem unstable, most of all where that element is among its competing phases.", "r²SCAN can give a metal moments that are too large, or that the real one lacks, and can choose the wrong order.", "r²SCAN's large moments on Mn made several metals' volumes over 5% too large in our tests."], "structure": {"cell": {"a": 7.511, "b": 7.818, "c": 3.449}, "sites": [["Mn", "2a", 0, 0, 0], ["Mn", "4e", 0.25, 0.25, 0], ["Mn", "4j", 0, 0.2441, 0.5], ["Fe", "2b", 0.5, 0, 0], ["Fe", "4h", 0.2629, 0, 0.5]], "relaxed_in": "r²SCAN", "starting_structure": "a calculated one from the Alexandria database"}, "values": {"anisotropy_constant_MJ_per_m3": 0.34, "anisotropy_energy_meV_per_magnetic_atom": 0.027, "easy_axis": "a", "hard_axis": "c", "direction_is_clear_of_the_k_point_error": true, "anisotropy_field_T": 0.85, "magnetic_hardness_parameter": 0.65, "bound_on_the_energy_product_kJ_per_m3": 206, "spin_magnetisation_T": 1.02, "orbital_moments_μB": {"spins along a": {"Mn1": 0.007, "Mn2": 0.012, "Mn3": 0.007, "Fe1": 0.057, "Fe2": 0.051}, "spins along b": {"Mn1": 0.012, "Mn2": 0.007, "Mn3": 0.006, "Fe1": 0.047, "Fe2": 0.048}}}, "ground_state": {"method": "r²SCAN", "program": "dft", "energy_above_hull_meV_per_atom": 71, "magnetic_order": "ferrimagnetic"}, "notes_on_the_results": {"notes": ["In the calculated order, spins are parallel out to 2.48 Å, and opposed in all of the Mn2–Mn3 pairs at 2.55 Å and in all of the Mn1–Mn3 pairs at 2.57 Å. An element's sites are numbered as they come in the structure. The real crystal's pattern can be another.", "Spin–orbit coupling is added to the collinear state by second variation. In r²SCAN the spin moments within atomic spheres are Mn1 3.24, Mn2 3.13, Mn3 −3.68, Fe1 2.50, Fe2 2.35 μB. The magnetic atoms are taken to be those of Mn1, Mn2, Mn3, Fe1 and Fe2.", "The easiest direction is a. Spins along b cost 0.0271 meV per magnetic atom more, and along c, the hardest, 0.0587. The barrier between the first two is K = 0.343 MJ/m³, to within about 0.010 from the k-points and how they are summed.", "In meV per magnetic atom, the energy along b less that along a is made of +0.0338 from spin–orbit coupling in second variation with smearing, −0.0016 from removing the smearing and −0.0051 from the dipolar fields between the atoms (without a sample's shape). Half the change in each element's spin–orbit energy is Mn +0.0146, Fe +0.0185. That splits what two elements cause together equally between them, and would add up to the first part if second order were exact.", "Orbital moments are means over a site's atoms, projected on orthogonalised (Löwdin) atomic orbitals, in second variation, and positive where parallel to the atom's spin.", "The dipolar part is summed over the spin density of the run without spin–orbit coupling. It leaves out each atom's field on itself, taking an atom to be all the points that lie nearest to it. With touching spheres as the atoms, it would be −0.0055 meV per magnetic atom, in place of −0.0051.", "In its projected form, r²SCAN sees the spin density only along the direction that is being tested, so a tilt of the spins away from that direction has no exchange field. Symmetry lets the spins cant when they lie along some of these directions. The projected form leaves out the energy of that canting, which can exceed the whole anisotropy, and reverse its sign.", "The finest k-mesh has 3,456 points. The directions' energies are summed on it by tetrahedra, which have no smearing but converge more slowly with the k-mesh. The density, the spin and orbital moments and the elements' shares have a Gaussian smearing of 0.1 eV. The PAW data and the cutoff, of 561 eV, are the defaults of the DFT code."]}, "run_times": {"this_property": ["r²SCAN single point (8 atoms, 432 k-points, spin-polarised): 31 s on 4 vCPUs (Intel Xeon).", "NumPy and SciPy, dipolar sum over the spin density: 4 s on 4 vCPUs (Intel Xeon).", "r²SCAN single point with force-theorem magnetic anisotropy, continued from the converged state (8 atoms, 432 k-points, 3,456-point k-mesh for the non-self-consistent bands, spin-polarised): 4.0 min on 4 vCPUs (Intel Xeon).", "Together these used 19 vCPU-minutes."]}}